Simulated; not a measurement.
{"material": "amorphous Si₅₇Al₁₆Mg₁₆Sr₁₁ oxide", "nominal_atomic_percent": {"Al": 6.04, "Mg": 6.04, "O": 62.26, "Si": 21.51, "Sr": 4.15}, "how_its_cells_were_made": "The learned potential PET-MAD-S 1.6 cooled 6 melts of about 99 atoms (starting temperature 3900 to 4300 K) at 85 to 94 K/ps, with its pressure corrected to DFT's, to 45% of their starting temperature, and then to 300 K in a few ps. VASP, in r²SCAN+rVV10 without spin, then relaxed each glass's atoms and volume at 0 K. Springs kept the hot anions from pairing. So fast a quench leaves more disorder than a real glass has, and the composition may really crystallise or unmix.", "cell": "Number 1 of 6. One cell's values scatter about the glass's.", "atoms_in_the_cell": {"Al": 6, "Mg": 6, "O": 61, "Si": 21, "Sr": 4}, "structure": {"method": "A learned potential's quench, last relaxed in r²SCAN+rVV10 by our DFT code.", "cubic_cell_side_angstrom": 11.142, "positions_angstrom": {"Al": [[5.65, 10.74, 2.63], [0.73, 7.99, 1.72], [8.55, 3.95, 2.85], [3.5, 0.07, 6.68], [2.12, 3.11, 1.99], [3.02, 7.67, 9.33]], "Mg": [[1.99, 2.86, 10.22], [10.19, 5.11, 0.29], [2.98, 10.94, 10.01], [4.0, 7.78, 3.84], [4.75, 4.34, 2.6], [5.07, 7.98, 7.24]], "O": [[2.59, 6.37, 10.46], [6.67, 3.49, 6.07], [10.48, 1.1, 0.29], [6.87, 10.04, 1.62], [6.41, 10.69, 4.23], [7.01, 7.91, 7.58], [3.6, 3.26, 9.24], [9.46, 4.13, 4.25], [2.47, 8.12, 1.97], [1.46, 1.04, 9.87], [3.7, 9.99, 0.4], [5.85, 1.09, 6.27], [3.21, 2.96, 3.35], [3.59, 0.88, 5.12], [8.98, 2.5, 1.95], [4.25, 5.6, 4.08], [4.75, 7.66, 9.31], [10.76, 10.36, 9.48], [5.1, 3.51, 0.83], [3.92, 0.67, 8.31], [2.93, 7.64, 7.55], [4.77, 9.95, 6.47], [10.56, 1.47, 6.44], [0.87, 4.33, 10.81], [10.41, 0.3, 2.66], [5.04, 1.11, 2.05], [7.34, 5.84, 5.38], [9.12, 5.03, 9.89], [0.48, 2.65, 2.17], [0.5, 6.33, 1.16], [0.49, 7.31, 6.48], [9.65, 6.19, 7.49], [11.08, 8.94, 3.0], [1.88, 10.66, 2.35], [9.66, 3.74, 7.53], [2.52, 8.14, 4.96], [5.04, 5.53, 6.69], [10.19, 1.74, 9.03], [5.58, 7.81, 5.04], [0.18, 8.87, 0.34], [7.33, 7.18, 3.04], [8.13, 1.66, 7.39], [6.79, 4.59, 2.76], [7.46, 10.28, 6.57], [9.56, 8.84, 7.28], [11.1, 7.74, 9.08], [2.05, 9.16, 9.59], [4.84, 1.26, 10.51], [1.76, 0.14, 6.94], [3.77, 3.48, 5.77], [2.89, 2.13, 0.76], [5.93, 2.55, 8.44], [0.57, 10.9, 4.72], [7.32, 5.06, 7.99], [6.38, 6.43, 0.71], [1.46, 2.29, 5.26], [2.62, 4.78, 1.55], [8.81, 5.39, 1.66], [4.33, 9.55, 2.88], [8.2, 8.26, 5.17], [2.4, 5.67, 5.98]], "Si": [[2.1, 7.31, 6.21], [0.82, 0.86, 5.87], [3.88, 5.09, 5.56], [0.45, 9.05, 9.94], [0.5, 10.46, 3.18], [3.08, 9.63, 1.83], [3.06, 2.35, 4.84], [10.36, 1.71, 1.78], [11.03, 0.74, 9.97], [7.01, 7.25, 4.65], [8.02, 8.78, 6.75], [8.94, 5.01, 8.35], [4.54, 1.98, 9.06], [6.61, 5.03, 6.52], [6.09, 10.7, 5.8], [6.67, 2.2, 7.04], [7.28, 5.94, 1.93], [10.49, 7.57, 7.6], [4.55, 2.0, 0.82], [9.64, 2.11, 7.59], [1.73, 5.52, 0.4]], "Sr": [[11.1, 4.55, 5.59], [6.02, 8.78, 11.01], [5.28, 5.15, 10.03], [8.57, 9.7, 3.13]]}}, "density": {"method": "The volume that VASP's r²SCAN+rVV10 gave after the learned potential's quench.", "known_error": "It was 4% from the measured density (root mean square) in 45 oxide glasses and dense films.", "g_per_cm3": 2.67}, "thermal_conductivity": {"method": "Calculated by the harmonic theory of Allen and Feldman, in r²SCAN+rVV10 without spin, by our plane-wave PAW DFT code. That relaxed the cell's atoms again at its volume, to 0.003 eV/Å, and found its force constants by perturbation theory, at 500 eV and Γ. They were interpolated to 4×4×4 wavevectors, with the long-ranged forces of the Born charges. A mode's diffusivity sums its couplings to the others by the heat flux, and we gave that sum's delta function a Gaussian's standard deviation of 1.4 meV, which is four spacings of the lower half of the modes. The modes have Bose–Einstein statistics, and the structure is frozen at every temperature. Anharmonicity, the long free paths of sound waves, any electrons' heat and a film's interfaces are left out.", "known_error": "It usually reads low, and it failed its check on films. For about 55 bulk oxide glasses at room temperature, it gave a median 0.8 of the measured value, and 0.65 to 1.1 for eight in ten. About a quarter of those were measured as diffusivities, which we multiplied by our own heat capacities. For 19 oxide and nitride films the median was 0.8 too, but that range was 0.5 to 1.6, and it predicted the changes between one laboratory's films no better than assuming none. In–Zn and In–Ga–Zn oxides read 0.45 to 0.75, and no oxide of Hf or Zr could be checked. Other temperatures are nearly unchecked, and the cold values can be much lower still, as Si₃N₄'s was at 100 K.", "at_300_k_w_per_m_k": 0.88, "along_x_y_and_z_at_300_k_w_per_m_k": [0.867, 0.857, 0.916], "by_temperature_w_per_m_k": {"100 K": 0.447, "150 K": 0.619, "200 K": 0.737, "250 K": 0.82, "300 K": 0.88, "400 K": 0.961, "500 K": 1.01, "600 K": 1.04}}, "dielectric_response": {"method": "Perturbation theory in r²SCAN+rVV10 by our DFT code, on a shifted 2×2×2 mesh, with the ions' part from the harmonic modes at Γ. One soft mode can dominate that part in a cell.", "known_error": "These weren't themselves checked against measurements. In 356 oxide cells both constants were a median 2% above those of a method in VASP, whose static constant erred by about 25% against measured oxides. That one was 1.6 to 1.8 times too high for five of nine films with much La or Zr, and only 0.4 to 0.6 of the four highest measured constants, those of Nb₂O₅, SrTa₂O₆, LaLuO₃ and a bismuth borate.", "electronic_dielectric_constant": 2.38, "static_dielectric_constant": 5.97, "mean_born_charges_e": {"Al": 2.58, "Mg": 2.01, "O": -1.67, "Si": 3.09, "Sr": 2.39}}, "run_times": ["r²SCAN+rVV10 relaxation, perturbation theory with a field and Allen–Feldman sums in our DFT code (98 atoms): 443 s on 16 vCPUs (AMD EPYC)."]}